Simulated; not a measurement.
{"formula": "Ag2ReCl6", "space_group": "R-3", "property": "one free layer's structure and bands, and the energy to peel it off the crystal", "method": {"name": "r²SCAN+rVV10, with HSE06 for the gap that is marked so", "program": "dft", "known_error": "Layers with moments or a Hubbard U are all but untested against measurement, and in our tests of r²SCAN+rVV10 on others its exfoliation energies lay within the wide scatter of measurements for three crystals and 35% under the one measurement for a fourth, the gaps of 11 monolayers were on average a fifth narrower than tunnelling spectra give on a substrate (which itself narrows them), and the ionisation energies of three dichalcogenides were within 0.15 eV of the usual values on a substrate, so that with the narrow gaps their affinities came out 0.4 to 0.6 eV too large, while wide-gap BN's ionisation energy was 1.5 eV too small. Those tests were all without HSE06."}, "notes": ["Energies are for each Å² that the layer has in the crystal.", "The gap is called direct or indirect in the zone of the layer's magnetic cell.", "The layer's other figures leave out spin–orbit coupling.", "The free layer keeps the order of spins that it has within the crystal, and no other was tried.", "The crystal's spins or orbitals distort it. The bulk structure given here averages that out, but the layer keeps it, and its strain and contacts are counted from the distorted crystal.", "The layer was relaxed with about 14 Å of vacuum between its images, keeping its symmetry, and wasn't tested for distortions or unstable vibrations. Its cell is converged to about 0.3% by its stress, with any steps made between relaxations in fixed cells.", "The space group and the ground state are the bulk crystal's, as are the sizes of the errors in the later notes, though their warnings about the method hold for the layer too.", "The remaining notes are on the crystal's structure and ground state.", "Without a U, the gap in r²SCAN+rVV10 of a compound with moments on an open d shell can be several times too narrow.", "With spin–orbit coupling a gap in r²SCAN+rVV10 is usually too narrow, so it needn't be nearer the real one than the gap without.", "The magnetic orders were compared without spin–orbit coupling, which is strong on Re, and can change which is lowest.", "r²SCAN+rVV10 can choose the wrong magnetic order, or give one to a crystal that really has none."], "caution": "Some of these results are doubtful; see the notes after them.", "structure": {"free_layer": {"layer_group_in_its_standard_setting": "p-3", "cell": {"a": 6.623, "b": 11.439, "gamma": 90.03}, "columns": ["element", "x", "y", "height_Å", "moment_within_its_sphere_μB"], "atoms": [["Ag", 0.4995, 0.166, -0.311, -0.01], ["Ag", 0.9995, 0.666, -0.311, 0.01], ["Ag", 0.0005, 0.334, 0.311, 0.01], ["Ag", 0.5005, 0.834, 0.311, -0.01], ["Re", 0.0, 0.0, 0.0, -1.81], ["Re", 0.5, 0.5, 0.0, 1.81], ["Cl", 0.2106, 0.489, -1.387, 0.05], ["Cl", 0.7106, 0.989, -1.387, -0.05], ["Cl", 0.1289, 0.1508, -1.378, -0.04], ["Cl", 0.6289, 0.6508, -1.378, 0.04], ["Cl", 0.1617, 0.86, -1.373, -0.04], ["Cl", 0.6617, 0.36, -1.373, 0.04], ["Cl", 0.3383, 0.64, 1.373, 0.04], ["Cl", 0.8383, 0.14, 1.373, -0.04], ["Cl", 0.3711, 0.3492, 1.378, 0.04], ["Cl", 0.8711, 0.8492, 1.378, -0.04], ["Cl", 0.2894, 0.011, 1.387, -0.05], ["Cl", 0.7894, 0.511, 1.387, 0.05]], "relaxed_in": "r²SCAN+rVV10"}, "bulk_crystal": {"cell": {"a": 6.497, "c": 16.615}, "sites": [["Ag", "6c", 0, 0, 0.2372], ["Re", "3a", 0, 0, 0], ["Cl", "18f", 0.0142, 0.399, 0.7485]], "relaxed_in": "r²SCAN+rVV10", "starting_structure": "a measured one from the Crystallography Open Database"}}, "values": {"exfoliation_energy_meV_per_Å2": null, "exfoliation_energy_without_relaxing_the_layer_meV_per_Å2": 29.2, "layer_band_gap_eV": null, "layer_spacing_in_the_crystal_Å": 5.54, "shortest_contact_between_layers_Å": 3.19}, "ground_state": {"method": "r²SCAN+rVV10", "program": "dft", "energy_above_hull_meV_per_atom": 0, "magnetic_order": "antiferromagnetic"}, "notes_on_the_results": {"notes": ["As the free layer relaxes it breaks or forms bonds (Ag–Cl goes from 3.63 to 2.82 Å), so it's no longer the crystal's layer. So the relaxed layer's figures are unreliable, and none is given as a value. Its structure is given as its runs left it.", "The layer changes its shape when it's freed, with atoms moving by up to 1.3 Å.", "Where the edges lie is less sure than the gap, since other valleys may come close.", "In HSE06, by the DFT code, at the same positions and without spin–orbit coupling, the layer's gap is 2.74 eV. The crystal's gap in HSE06 is 2.53 eV.", "In the DFT code's r²SCAN+rVV10, the layer's gap is 1.48 eV with spin–orbit coupling and 1.64 eV without. The run with the coupling was started with the spins along the layer's normal.", "The cell given is the layer's magnetic one, with 2 times the area of its chemical cell.", "The shortest contact between the crystal's layers is Ag–Cl, which may be partly a chemical bond, unlike those in the van der Waals crystals of our tests.", "The remaining notes are on the crystal's structure and ground state.", "The crystal's relaxation moved far from the starting structure.", "In its magnetic order, a distortion strains the crystal by up to 0.4% and shifts atoms by up to 0.02 Å, which is averaged out in the structure that is given."]}, "run_times": {"this_property": ["r²SCAN+rVV10 single point, 8 runs (18 atoms, spin-polarised): from 10 s (40 k-points) to 14 s (8 k-points, cell with vacuum) on 16 vCPUs (AMD EPYC), summing to 92 s.", "r²SCAN+rVV10 relaxation in a fixed cell, 6 runs (18 atoms, 8 k-points, spin-polarised, cell with vacuum): from 14 s (4 steps) to 48 s (7 steps) on 16 vCPUs (AMD EPYC), summing to 2.4 min.", "r²SCAN+rVV10 single point with band energies, 5 runs (18 atoms, spin-polarised, cell with vacuum): from 12 s (6 k-points, bands at 9 k-points) to 93 s (8 k-points, bands at 80 k-points) on 16 vCPUs (AMD EPYC), summing to 4.2 min.", "HSE06 single point with band energies (18 atoms, 4 k-points, bands at 4 k-points, spin-polarised, cell with vacuum): 64 s on 32 vCPUs (AMD EPYC).", "HSE06 single point with band energies (18 atoms, 18 k-points, bands at 5 k-points, spin-polarised): 51 s on 16 vCPUs (AMD EPYC).", "r²SCAN+rVV10+SOC single point with band energies, 2 runs (18 atoms, 6 k-points, cell with vacuum): 4.2 min (bands at 9 k-points) and 14 min (with a search for the band edges over many further k-points) on 16 vCPUs (AMD EPYC).", "Together these used 7.9 vCPU-hours."]}}